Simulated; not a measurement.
{"formula": "Cs2AgInF6", "space_group": "Fm-3m", "property": "refractive index and optical absorption", "method": {"name": "r²SCAN by independent particles, moved to HSE06's gap, without excitons, local fields, phonons or spin–orbit coupling", "program": "dft", "known_error": "In our tests on 54 crystals with direct gaps over 1.2 eV, it missed the refractive index measured below the gap by 3% on average, while Abbe numbers were about a quarter too high, and absorption near the edge was often only half the measured."}, "notes": ["The onsets rest on HSE06's gap, which is too narrow in such halides, and leave out excitons, which lower a real edge and so take back part of that error. In our tests on five, that gap lay from 1.5 eV under the measured edge of absorption to 0.3 above it.", "The remaining notes are on the crystal's structure and ground state.", "r²SCAN puts Cu's and Ag's filled d levels too high, so such a compound's gap is typically 1 to 2 eV too narrow, and can close."], "structure": {"cell": {"a": 9.055}, "sites": [["Cs", "8c", 0.25, 0.25, 0.25], ["Ag", "4a", 0, 0, 0], ["In", "4b", 0.5, 0.5, 0.5], ["F", "24e", 0.2696, 0, 0]], "relaxed_in": "r²SCAN", "starting_structure": "a calculated one from the Materials Project"}, "values": {"refractive_index_at_long_wavelengths": 1.57, "electronic_permittivity": 2.45, "refractive_index_at_589_nm": 1.58, "abbe_number": 62, "onset_of_direct_absorption_at_1_per_μm_eV": 5.03, "onset_above_band_gap_eV": 0.89, "onset_of_direct_absorption_at_10_per_μm_eV": 6.82, "direct_absorption_at_589_nm_per_μm": 0, "efficiency_of_an_ideal_solar_cell_0.5_μm_thick_by_direct_absorption_percent": 0.0}, "ground_state": {"method": "r²SCAN", "program": "dft", "energy_above_hull_meV_per_atom": 0, "magnetic_order": "none"}, "notes_on_the_results": {"notes": ["Every transition is moved up by 1.39 eV, which makes the least direct gap 4.14 eV, as in HSE06. That is also its band gap.", "The transition across r²SCAN's least direct gap, at Γ, is forbidden or nearly so: its Kane energy 2|p|²/m is under 0.01 eV. The first transition at that point whose mean Kane energy is 1 eV or more lies 2.84 eV higher.", "Direct absorption that is under 1 per μm, but can still matter in a thick piece, begins at the least direct gap of 4.14 eV.", "Up to 11 eV, the mean ε₂, smoothed by 0.1 eV, has peaks of 0.88 at 7.0 eV and 1.5 at 9.9 eV."]}, "run_times": {"this_property": ["HSE06 single point (10 atoms, 4×4×4 k-mesh): 11 s on 16 vCPUs (AMD EPYC).", "r²SCAN single point with independent-particle optics (10 atoms, 5×5×5 k-mesh, 83 bands, k·p interpolation between the k-points): 17 s on 4 vCPUs (AMD EPYC).", "r²SCAN single point with independent-particle optics (10 atoms, 5×5×5 k-mesh, 1 k-point for the optics, 19 empty bands): 7 s on 4 vCPUs (Intel Xeon).", "Together these used 4.5 vCPU-minutes."]}}